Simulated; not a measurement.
{"film": "Cu", "face": "Cu(111)", "precursor": "[CuCl]3", "co_reactants": ["O2", "NH3"], "about": "A calculated cycle of thermal atomic layer deposition (ALD), in growth on one face of the film itself, so it says nothing of nucleation on another material. Its values are calculated, and use a measurement only where they say so. The precursor and the process may never have been tried, and volatility wasn't calculated. * marks an adsorbed species, (g) a gas and (s) a solid. Formulas show which atoms are joined, and no multiple bonds.", "caveat": "In rev-vdW-DF2's tests of this slab with Cl, CO and an adatom, a finer k-mesh than the energies' moved an energy of adsorption by up to 0.02 eV (1.4%), a wider cell (where the site was the same) by 0.03 eV (2.2%), and more held layers by 0.04 eV (3.0%), where the percentages are of those energies' mean size.", "series": ["Thermal ALD on Cu(111) with O2 and then NH3, in which the metal's precursor changes", "Thermal ALD on Cu(111) from [CuCl]3, in which the co-reactant changes", "Thermal ALD from [CuCl]3 and O2 and then NH3, in which the film or its face changes"], "conditions": "[CuCl]3 at 10 Pa for 2 s, then O2 at 100 Pa for 10 s, then NH3 at 100 Pa for 10 s, each followed by 5 s in vacuum. Single CuCl units are in equilibrium with larger molecules, which are taken to land as such units with no barrier.", "method": {"slab": "The slab was cut from the crystal at rev-vdW-DF2's lattice (a = 3.608 Å), and is 6.2 Å thick, with its lowest 50% of atoms held.", "dft": "Plane-wave PAW DFT in our DFT code. Each adsorbed fragment and each step was calculated alone on a slab about 11 to 14 Å wide. Learned potentials proposed poses and paths, and rev-vdW-DF2 gave the structures and the adsorbates' harmonic vibrations. r²SCAN+rVV10, optB88-vdW and RPBE are single points on those. optB88-vdW is close kin to rev-vdW-DF2, so their agreement shows little. RPBE has no dispersion, and can leave a molecule unbound on those structures, which acts as a false barrier to its landing, so its kinetics means little for bulky precursors.", "network": "The steps were listed by rule: the loss of each ligand, the scissions of small fragments, chosen transfers of H and of ligands, and the ways to volatile products. A step outside that list may be faster. A metal complex or silane that any of our cycles doses is taken only in the pose in which it lands, even where a step makes it on the face. Some have a form that is lower by 0.2 to about 2 eV, so such a step can be far too slow.", "rates": "Harmonic transition-state theory, on the adsorbates' own modes less a saddle's lowest, with those under 50 cm⁻¹ raised to that, and ideal gases with their full entropy. There's no tunnelling, and equivalent paths count once. Diffusion and a molecule's landing in its adsorbed state are assumed to have no barrier. An atom joins or leaves a solid, with no barrier, as a bare adatom. On a flat face a lone one usually lies well above the solid, so the last ligand may leave more easily at a real step or island. A metal atom can also do so with one of the face's O, as at a kink, and in a further run with one halogen. Either can give etching, which may or may not be real. Where DFT's layers of a compound film's own elements, or of Al or Zn, gather into islands, atoms also pass straight between those and the solids, which can speed etching as well as growth, though a step's values are a lone adatom's. Other atoms first have to leave theirs.", "simulation": "Our own mean-field rate equations, with 15 sites a nm² and nothing fitted to measurements, ran from the clean face for up to 100 cycles. Residues can go on building up for thousands, so even a growth that isn't marked as still changing may later fall, or stop. By-products never return, one with a metal, Si or B but no C or H leaves no faster than its vapour pressure in that functional allows (where it isn't also a reactant, and the calculated solids and 100 Pa of O2 can make it up; RPBE's is often many powers of ten above the others', and can give false etching), and the face keeps its structure. In a cycle, residues stay on top and block the face, and a solid that their chemical potentials favour is only noted. The precursor was also run by itself, on the steps that all its cycles on this face share, and once more with its metal's carbides, nitrides, oxides and phosphides free to grow and one atomic layer of the film within reach. Any carbon of its own can also become graphite, with no barrier, in a third such run, and in no other. In those three its own O, and its N except on a nitride, are crowded as its other fragments are. No other solid has a surface of its own, so the model can miss the growth of an oxide that ends a real window. The cycles ended sooner only where they repeated exactly, or were very slow to integrate. Any others are marked as still changing if their deposit varied by over 5% plus 0.005 atoms a nm² in the last 30, unless they swing. A swing's mean can depend on the time steps. Bare foreign adatoms that are under 1e-20 a site name no solid, unless the face also holds islands of them, or bare carbon chains.", "crowding": "A fragment's binding weakens as in DFT's layers of it, or of one with the same two or more atoms other than H, and steeply beyond the densest, which a small cell can make too sharp for a large ligand. Any other, and NH3, is raised by the layer's spreading pressure times its van der Waals footprint, and if it's volatile by at most its binding. Any attraction in DFT's layers is left out, unless single atoms gather into islands. A gas with a calculated vapour pressure counts as volatile above 1e-4 Pa, a sharp switch that can itself start or stop the growth. Only this cycle's own layers lend their curves, so another cycle on this face may crowd the same fragment differently. A molecule that may lie on top of the layer takes almost no room, so one that evaporates slowly can pile up past a layer. A metal complex's saddle is raised as its reactants are, and any other by the mean of its two sides. There are no hydrogen bonds between unlike species, so NH3 and H2O are hindered too much. In 5678 of our rev-vdW-DF2 calculations of a fragment or a saddle in a layer of another, made after this rule was chosen, the mean rise was 0.52 eV, and 0.80 eV by this rule, whose mean error was 0.50 eV (77% of the rises' mean size). 40% of those layers were of O, CO, Cl or F, and 75% on pure metals. A full layer can jam, since a step's products need their whole size in it, which can give a false lack of growth. Growth can be very sensitive to those sizes: making one residue 7% smaller cut one cycle's a hundredfold, and giving fragments that differ only in H their own sizes, in place of one, moved some onsets by over 200 K, in several functionals alike. The model also assumes that H crowds only H, that bare metal atoms crowd only each other, that a co-reactant's own O, N, halogen, Si, B, Al or Zn species crowd only each other (but for O beside a halide or oxide precursor), and that all the rest crowd each other. In DFT's layers those groups do crowd each other. The assumption stands in for a real layer's defects and for reactions on top of it, so the groups' amounts can add up to more than a real face holds. One further run has a single group."}, "checks_against_measurements": ["This model missed our pass mark against published processes (70% of each outcome right, and temperatures within 50 K, better than guessing their median and 75% in order). So did an earlier version, whose cases guided its changes. It ran at its own doses, on flat faces, and is fitted to no case, but wasn't built blind to any. Growth counted, self-limited or not, at any temperature that the paper tried, unless one foreign solid stayed favoured. The figures are rev-vdW-DF2's. Its new cases are too few for a pass. Of 6 processes that grew the metal, it grew it in 3, but all of those are just old cases with one more dose. In 6 that grew an oxide or a nitride, it grew no metal, but nothing else either. For 7 precursors, its temperatures of decomposition were a mean 219 K from the published ones (42% of the absolute temperature; +162 K with its sign), or 120 K (23%; +40 K) if their carbon can become graphite, against 85 K for guessing their median. Many of the published ones are only upper bounds, and one is disputed. On the old cases, which are no test of the changes, it grew the metal in 19 of the 24 that did (RPBE in 4, and rev-vdW-DF2 in 2 if every adsorbate crowds every other), and wrongly in 3 of the 11 that didn't. It was off by 78 K (16%; +58 K) in 18 lowest reported temperatures of growth, against 47 K for guessing, and by 267 K (50%; +255 K) in 8 of decomposition, or 126 K (24%; +37 K) with graphite, against 86 K. Temperatures outside 50 to 650 °C count as those ends, and without graphite 9 of the 15 precursors didn't decompose below 650 °C. Most of the processes that grew the metal burn the ligands of Ru, Rh or Ir, and none confirms the model's growth from a chloride, or of a silicide or an aluminide.", "The model also missed our pass mark on published processes for Co, Cu, Ni, Pt, W and four nitrides, with no silicide or aluminide among them. They were listed beforehand, but the model was then changed after runs on closely related cycles, and a few weren't calculated. In rev-vdW-DF2 it grew the metal in 13 of 15 that did (7 if every adsorbate crowds every other, and 4 in RPBE), though two of those were only a Cu precursor's own decomposition. The count stayed at 13 until more of nitrogen's steps were added, which made it 14, but that came after these results had been seen, so the gain is no test. It grew the metal in just 2 of 12 more that had been set aside as poorer tests. It grew a conducting nitride in 2 of 10 that did, and only from 450 °C. Of 28 that gave an oxide, another nitride or nothing, it wrongly grew the conductor in 11 (4 with that crowding), and nothing in 14. With O₂ or O₃ as the only co-reactant, all 12 processes of Co, Cu, Ni and W really gave oxides, but it gave the metal in 7. It was off by a mean 122 K (23% of the absolute temperature; +89 K with its sign) in 11 lowest reported temperatures of growth, most of all on the nitrides, against 79 K for guessing their median. In 11 temperatures of decomposition, many only bounds and none on Cu or Ni, it was off by 264 K (51%; +264 K), or 135 K (26%; +84 K) with graphite, against 66 K. Those figures count as 650 °C the 2 that didn't grow below that, and the 7 that didn't decompose (1 with graphite).", "Against the tabulated enthalpies of 26 whole reactions of 12 precursors (halides, carbonyls and RuO₄), for each molecule of precursor, the mean absolute error was 1.57 eV (47% of the mean size) in rev-vdW-DF2, 1.59 (47%) in r²SCAN+rVV10, 1.94 (57%) in optB88-vdW and 1.76 (52%) in RPBE. Every one was too far uphill in every method, so the methods' spread doesn't show this error. VASP repeated three of them in all but RPBE, and was a further 0.05 to 0.36 eV uphill (2% to 13% of the error). In rev-vdW-DF2, 93 differences between them of over 0.3 eV (5.1 on average) were 15% off, and 95% had the right sign. So rev-vdW-DF2 missed our pass mark (0.5 eV and 15%). For 3 that burn two precursors' ligands, the mean absolute error was 5.53 eV (8.9% of the mean size) in rev-vdW-DF2, 4.46 (7.1%) in r²SCAN+rVV10, 5.67 (9.1%) in optB88-vdW and 4.88 (7.8%) in RPBE. So rev-vdW-DF2 missed our pass mark (the same).", "Against 15 barriers of small molecules on Ru, Rh, Ir and NiAl, derived from measurements (three are those of functionals that match molecular beams, one of them RPBE), the mean absolute error was 0.41 eV (46% of the mean size) in rev-vdW-DF2, 0.50 (55%) in r²SCAN+rVV10, 0.35 (39%) in optB88-vdW and 0.16 (18%) in RPBE. On average rev-vdW-DF2 put the 7 from the gas 0.56 eV (77%) too low, the 5 splittings on the surface 0.29 eV (31%) too low and the 3 recombinations 0.28 eV (22%) too high. In rev-vdW-DF2, 29 differences between them of over 0.2 eV (0.87 on average) were 58% off, and 86% had the right sign. So rev-vdW-DF2 missed our pass mark (0.2 eV and 25%, with differences under 50% off and 85% right in sign). RPBE met it. Trends between faces are barely tested. No measured case had a halogen, a precursor or a large ligand, or was on Mo or a silicide.", "Against 9 binding energies of H, O and small molecules on Ru, Rh and Ir, derived from measurements, the mean absolute error was 0.33 eV (29% of the mean size) in rev-vdW-DF2, 0.49 (43%) in r²SCAN+rVV10, 0.33 (29%) in optB88-vdW and 0.29 (25%) in RPBE. In rev-vdW-DF2, all of them were too strong. RPBE's error is mostly that of NH₃ and two alkanes, which it binds too weakly or not at all. In rev-vdW-DF2, 7 differences between them of over 0.2 eV (0.61 on average) were 25% off, and 100% had the right sign. So rev-vdW-DF2 missed our pass mark (0.2 eV and 25%, with differences under 50% off and 85% right in sign). Trends between faces are barely tested. No measured case had a halogen, a precursor or a large ligand, or was on Mo or a compound."], "this_network": {"fragments": 23, "steps": {"with a saddle": 33, "with an estimated top": 1, "dropped, since a fragment of theirs falls apart by itself": 1}, "layers": 9}, "how_steps_are_given": "Each functional's list is the reaction energy and the barrier (electronic, in eV), and log10 of the rate constant per second at 200, 300 and 400 °C. All are for the bare face, and count from reactants that lie apart, so crowding changes them. A rate is the constant times each reactant's coverage, and a landing's is for one site at its dose's pressure. The bonds and the prefactor are rev-vdW-DF2's, and the prefactor goes with the electronic barrier at 300 °C. The lists of fastest steps rank only scissions, chosen transfers and desorption, and not additions or most other reverse steps, which may be faster.", "cycle": {"simulation": "rev-vdW-DF2's at 350 °C", "outcome": "self-limited growth", "its last cycle's balance for each Cu atom, to two figures, without traces but with side reactions, which an endless supply of gas can make huge": "0.28 [CuCl]3(g) + 0.13 [CuCl]4(g) + 0.73 O2(g) + 1.4 NH3(g) → Cu(s) + 0.36 CuCl(g) + 0.36 Cl2(g) + 0.58 NHNH(g) + 0.14 N2(g) + 0.28 HCl(g) + 1.4 H2O(g)", "doubt": "For its gases to leave at 350 °C, the model's crowding has to weaken their binding: Cl2's by at least 1.9 eV. On a real face they may stay, or react in another way.", "route": "One closed route along that cycle's net flows, for one unit of Cu. Others run beside it, so its net reaction needn't be the balance. By rev-vdW-DF2's free energies, about 1e-7 Pa of each by-product would stop it, and the model lets none build up. On balance this route takes up no O2 and NH3.", "net": {"reaction": "1/3 [CuCl]3(g) → Cu(s) + 1/2 Cl2(g)", "electronic energy, and free energy at 200, 300 and 400 °C with each gas at 1 bar, in eV": {"rev-vdW-DF2": [0.62, 0.59, 0.58, 0.57], "r²SCAN+rVV10": [0.62, 0.58, 0.58, 0.57], "optB88-vdW": [0.66, 0.63, 0.62, 0.61], "RPBE": [0.9, 0.86, 0.85, 0.85]}, "agreement": "The functionals agree on the sign at 300 °C, where they differ by up to 0.27 eV, or 41% of its mean size.", "by_other_methods": {"about": "Enthalpy at 298 K, partly from measurement. The gases and the solid's free atoms are in each method, in Gaussians, with rev-vdW-DF2's vibrations. The atoms condense by their elements' measured enthalpies of sublimation (CRC Handbook, 2000), and a compound forms from its elements in rev-vdW-DF2. It has no spin–orbit coupling, whose lowering of a heavy atom would put deposition further downhill. No rate or simulation uses it. Against the tabulated enthalpies of 12 reductions of gaseous halides and oxides by H₂, the mean absolute error was 0.46 eV (20% of the mean size) in ωB97M-V, 0.55 (23%) in ωB97M(2) and 0.35 (15%) in CCSD(T). So ωB97M-V missed our pass mark (0.5 eV and 15%). On the 26 reactions by which the slabs' methods were checked, the mean absolute error was 0.72 eV (21% of the mean size) in ωB97M-V, 0.85 (25%) in ωB97M(2) and 0.32 (9.4%) in CCSD(T). On the 3 that burn ligands, the mean absolute error was 1.68 eV (2.7% of the mean size) in ωB97M-V, 1.68 (2.7%) in ωB97M(2) and 0.32 (2.1%) in CCSD(T) (on the 1 that gave a value). No scored case had Rh or Ir.", "enthalpy_at_25_°C_eV": {"CCSD(T)": 1.08, "ωB97M-V": 0.92, "ωB97M(2)": 1.11}}}, "doses": [{"dose": "[CuCl]3", "sum": "1/3 [CuCl]3(g) → Cu(s) + Cl*", "steps": [{"step": "[CuCl]3(g) → 3 CuCl*", "times": "1/3", "rev-vdW-DF2": [-1.77, 0.0, 2.9, 3.3, 3.4], "r²SCAN+rVV10": [-2.42, 0.0, 2.6, 3.0, 3.3], "optB88-vdW": [-1.87, 0.0, 2.8, 3.2, 3.4], "RPBE": [-0.22, 0.0, 2.0, 2.0, 2.0]}, {"step": "CuCl* → Cu* + Cl*", "rev-vdW-DF2": [0.05, 0.18, 10.5, 10.8, 11.1], "r²SCAN+rVV10": [0.04, 0.18, 10.4, 10.8, 11.0], "optB88-vdW": [0.07, 0.19, 10.4, 10.8, 11.0], "RPBE": [0.14, 0.25, 9.7, 10.2, 10.5], "bonds_at_the_saddle": "Cu–Cl 3.08 Å", "log10_prefactor": 12.4}, {"step": "Cu* → Cu(s)", "reaction_energy_eV": {"rev-vdW-DF2": -0.81, "r²SCAN+rVV10": -0.97, "optB88-vdW": -0.76, "RPBE": -0.7}}]}, {"dose": "O2", "sum": "Cl* → 1/2 Cl2(g)", "steps": [{"step": "2 Cl* → Cl2(g)", "times": "1/2", "note": "No minimum was found for Cl2*, whose pieces stand for it.", "rev-vdW-DF2": [3.93, 3.93, -25.9, -18.7, -13.7], "r²SCAN+rVV10": [4.71, 4.71, -34.2, -25.6, -19.5], "optB88-vdW": [3.95, 3.95, -26.1, -18.9, -13.9], "RPBE": [3.05, 3.05, -16.5, -11.0, -7.1], "log10_prefactor": 15.8}]}]}, "competing_reactions": {"fastest_steps_of_each_reactant_and_ligand": {"CuCl*": [{"step": "CuCl* → Cu* + Cl*", "values": "as above"}, {"step": "CuCl* + H* → Cu* + HCl*", "note": "Its top isn't a converged saddle, but is held where a learned potential's was.", "rev-vdW-DF2": [1.18, 1.18, 1.7, 4.0, 5.6], "r²SCAN+rVV10": [1.54, 1.54, -1.8, 1.1, 3.2], "optB88-vdW": [1.15, 1.16, 2.0, 4.2, 5.8], "RPBE": [0.9, 1.0, 3.7, 5.6, 7.0], "log10_prefactor": 14.4}, {"step": "CuCl* → CuCl(g)", "rev-vdW-DF2": [2.44, 2.44, -9.7, -5.3, -2.2], "r²SCAN+rVV10": [2.93, 2.93, -14.9, -9.6, -5.9], "optB88-vdW": [2.47, 2.47, -9.9, -5.5, -2.4], "RPBE": [1.69, 1.69, -1.7, 1.3, 3.4], "log10_prefactor": 16.2}], "O2*": [{"step": "O2* → 2 O*", "rev-vdW-DF2": [-2.51, 0.09, 12.3, 12.4, 12.5], "r²SCAN+rVV10": [-2.81, 0.12, 12.0, 12.2, 12.4], "optB88-vdW": [-2.51, 0.08, 12.4, 12.6, 12.6], "RPBE": [-2.35, 0.13, 11.9, 12.1, 12.3], "bonds_at_the_saddle": "O–O 1.74 Å", "log10_prefactor": 13.3}, {"step": "O2* → O2(g)", "rev-vdW-DF2": [0.99, 0.99, 6.3, 8.0, 9.2], "r²SCAN+rVV10": [1.16, 1.16, 4.5, 6.6, 8.0], "optB88-vdW": [1.06, 1.06, 5.6, 7.4, 8.7], "RPBE": [0.18, 0.18, 13.0, 13.1, 13.1], "log10_prefactor": 16.8}], "NH3*": [{"step": "NH3* → NH3(g)", "rev-vdW-DF2": [0.68, 0.68, 8.7, 9.7, 10.4], "r²SCAN+rVV10": [0.82, 0.82, 7.1, 8.4, 9.3], "optB88-vdW": [0.68, 0.68, 8.6, 9.6, 10.3], "RPBE": [0.22, 0.22, 13.0, 13.1, 13.1], "log10_prefactor": 15.6}, {"step": "NH3* + N* → NH2* + NH*", "rev-vdW-DF2": [-0.7, 0.43, 8.9, 9.4, 9.7], "r²SCAN+rVV10": [-0.82, 0.46, 8.5, 9.1, 9.5], "optB88-vdW": [-0.7, 0.44, 8.8, 9.3, 9.7], "RPBE": [-0.56, 0.49, 8.2, 8.8, 9.3], "bonds_at_the_saddle": "N–H 1.20 Å, N–H 1.45 Å", "log10_prefactor": 13.2}, {"step": "NH3* + O* → NH2* + OH*", "rev-vdW-DF2": [-0.02, 0.52, 8.2, 9.1, 9.7], "r²SCAN+rVV10": [-0.14, 0.48, 8.6, 9.3, 9.9], "optB88-vdW": [-0.01, 0.5, 8.4, 9.2, 9.8], "RPBE": [0.13, 0.55, 7.8, 8.7, 9.4], "bonds_at_the_saddle": "N–H 2.49 Å, H–O 0.98 Å", "log10_prefactor": 13.6}, {"step": "NH3* → NH2* + H*", "rev-vdW-DF2": [0.54, 1.65, -2.7, -0.1, 1.8], "r²SCAN+rVV10": [0.36, 1.64, -2.7, 0.0, 1.9], "optB88-vdW": [0.57, 1.69, -3.2, -0.4, 1.5], "RPBE": [0.71, 1.77, -4.1, -1.2, 0.9], "bonds_at_the_saddle": "N–H 1.67 Å", "log10_prefactor": 14.4}]}, "the_precursor_alone": {"about": "One dose and purge of the precursor on the clean face at 400 °C, in rev-vdW-DF2's simulation.", "gases_given_off_less_taken_up_per_nm2": {"[CuCl]3(g)": -1.6, "[CuCl]4(g)": -0.59, "CuCl(g)": -0.21}, "left_on_each_nm2": {"Cl*": 7.4}, "one_of_its_routes": "[CuCl]3(g) → 3 Cu(s) + 3 Cl*", "steps": [{"step": "[CuCl]3(g) → 3 CuCl*", "values": "as above"}, {"step": "CuCl* → Cu* + Cl*", "times": "3", "values": "as above"}, {"step": "Cu* → Cu(s)", "times": "3", "values": "as above"}]}, "by_thermodynamics": {"about": "Each reactant's most favourable overall reaction by itself or with the film, whatever its rate, among the calculated solids and this network's gases, by rev-vdW-DF2's free energy at 300 °C.", "[CuCl]3": {"reaction": "[CuCl]4(g) → 4 CuCl(s)", "electronic energy, and free energy at 200, 300 and 400 °C with each gas at 1 bar, in eV": {"rev-vdW-DF2": [-1.08, -0.29, -0.14, 0.01], "r²SCAN+rVV10": [-1.72, -0.92, -0.77, -0.62], "optB88-vdW": [-1.43, -0.63, -0.48, -0.33], "RPBE": [1.23, 2.03, 2.17, 2.32]}, "agreement": "The functionals disagree on the sign at 300 °C, where they differ by up to 2.94 eV, or 330% of its mean size."}, "O2": {"reaction": "4 Cu(s) + O2(g) → 2 Cu2O(s)", "electronic energy, and free energy at 200, 300 and 400 °C with each gas at 1 bar, in eV": {"rev-vdW-DF2": [-2.82, -2.08, -1.93, -1.79], "r²SCAN+rVV10": [-2.95, -2.21, -2.06, -1.92], "optB88-vdW": [-3.21, -2.47, -2.33, -2.18], "RPBE": [-1.99, -1.24, -1.1, -0.95]}, "agreement": "The functionals agree on the sign at 300 °C, where they differ by up to 1.23 eV, or 66% of its mean size."}, "NH3": {"reaction": "NH3(g) → 3/2 H2(g) + 1/2 N2(g)", "electronic energy, and free energy at 200, 300 and 400 °C with each gas at 1 bar, in eV": {"rev-vdW-DF2": [0.84, -0.01, -0.12, -0.24], "r²SCAN+rVV10": [0.99, 0.14, 0.03, -0.09], "optB88-vdW": [0.77, -0.08, -0.19, -0.31], "RPBE": [0.8, -0.05, -0.16, -0.28]}, "agreement": "The functionals disagree on the sign at 300 °C, where they differ by up to 0.22 eV, or 176% of its mean size."}}, "decomposition_in_the_gas": {"method": "Single points in Gaussian bases in our DFT code, on PBE0-D3(BJ) structures, for the single steps that a search with the learned potential OrbMol-v2 found likeliest. Saddles have transition-state theory's rates, and bonds that break without one a ceiling, from rejoining at every collision. The rates are for 10 Pa of the vapour in 100 Pa of N2, and are forward ones alone, so less is lost where the products rejoin. Surfaces, chains and routes of several steps aren't counted, and can be far faster. Against 5 measured rates of silanes' and aluminium alkyls' eliminations at high pressure, the rates were off by a mean factor of 18.1 in ωB97M-V, 19.8 in PBE0-D3(BJ) and 86.0 in r²SCAN-D4. As free-energy barriers, in ωB97M-V, 8 differences between them of over 0.2 eV (0.68 on average) were 29% off, and 100% had the right sign. So ωB97M-V missed our pass mark (tenfold, with differences under 50% off and 85% right in sign). No transition metal's rate was checked, nor the slowing at low pressure. These rates aren't in the simulation.", "[CuCl]3": {"fastest_at_400_°C": "CuCl → Cu + Cl", "doubts": ["These are the rates of the route through single CuCl alone, and neither the vapour's rate nor a ceiling on it: at 300 °C it's mostly oligomers, which may decompose far faster by themselves."], "log10 of the calculated channels' forward rate per second at 200, 300 and 400 °C": {"ωB97M-V": [-45.8, -35.2, -27.9], "PBE0-D3(BJ)": [-34.2, -27.0], "r²SCAN-D4": [-48.6, -37.5, -29.8], "ωB97M(2)": [-47.5, -36.6, -29.0]}, "notes_on_the_results": {"doubts": ["The splitting of Cu2Cl2 or Cu3Cl3 or Cu4Cl4 isn't counted as decomposition. In ωB97M-V, under 0.1% of the formula units in 10 Pa are single CuCl at 100 °C, and under 0.1% at 400 °C. The total lacks their reactions with each other, and the oligomers' own channels."]}}, "O2": {"fastest_at_400_°C": "O2 → 2 O", "log10 of a ceiling on the calculated channels' forward rate per second at 200, 300 and 400 °C": {"ωB97M-V": [-48.3, -38.7, -32.0], "PBE0-D3(BJ)": [-49.1, -39.4, -32.5], "r²SCAN-D4": [-51.4, -41.2, -34.1], "ωB97M(2)": [-47.9, -38.4, -31.7], "CCSD(T)": [-45.8, -36.6, -30.2]}}, "NH3": {"fastest_at_400_°C": "NH3 → NH2 + H", "log10 of a ceiling on the calculated channels' forward rate per second at 200, 300 and 400 °C": {"ωB97M-V": [-38.2, -29.6, -23.6], "PBE0-D3(BJ)": [-36.8, -28.6, -22.7], "r²SCAN-D4": [-36.3, -28.1, -22.3], "ωB97M(2)": [-38.4, -29.8, -23.8], "CCSD(T)": [-37.9, -29.4, -23.5]}}}}, "simulated_growth": {"about": "Simulated every 25 °C. Growth is the metal's atoms a nm² in the last cycle, and counts from 0.15. It's unlimited, as in chemical vapour deposition, if it's over 30 or if a dose of the precursor by itself still deposits over a quarter as much after 200 to 1,900 s of it, on the shared steps, which lack any traps or routes that this cycle's add. That deposit may then still be changing, by tenfold or more. What one reactant deposits otherwise is named at about that share, and etching is a net loss of the metal. Such rates assume an endless supply of gas. Self-limited growth needn't be saturated, since the cycle may clear the residues that stop a reactant by itself. A window is where growth is self-limited, the metal's share of the deposit is within 9 at.% of the film's, the precursor doesn't go on depositing with its residues, and no foreign solid is named. One is named only if it's favoured at the end of every dose (in unlimited growth, of the precursor's), among the elements and the incomplete set of compounds, nearly all binary, that were calculated. The face also has to hold over one atom a nm² of each of its foreign elements, even if only in whole ligands, so a solid may be favoured within a window too. Of several, the one that gains most for each of its atoms is named, though another may be more stable. All four functionals put every checked deposition from a halide, a carbonyl or RuO4 too far uphill, by about half of its enthalpy's mean size, so a lack of growth, or etching, may be false even where they agree.", "doubt": "For this halide the functionals may err downhill. rev-vdW-DF2's enthalpy of 1/4 [CuCl]4(g) → Cu(s) + 1/2 Cl2(g) at 25 °C is 0.72 eV, 28% under ωB97M-V's 1.00 (which uses the metal's measured sublimation), and optB88-vdW's is near it. So their growth, above all by the precursor alone, may be false or begin too cold. In rev-vdW-DF2 CuCl's dose is over 10,000 times its vapour pressure at 50 °C, so it would probably just condense there. The model doesn't let it, so any growth there may be false. Near or below the simulated amounts of NH* and N*, DFT's layers rebuild the face or react, so their saturation is unsure, and a real face may go on reacting.", "rev-vdW-DF2": {"outcomes": {"50 to 175 °C": "no growth of Cu, with solid Cu3N (which is unstable to its elements at 300 °C, and so stands for an impure film) favoured", "200 to 250 °C": "no growth of Cu", "275 to 475 °C": "self-limited growth", "500 to 650 °C": "unlimited growth"}, "°C": [100, 150, 200, 250, 300, 350, 400], "Cu in a cycle": [0, 0.014, 0.034, 0.072, 0.79, 2.9, 2.9], "Cu from the precursor alone": [0, 0, 0, 0, 0, 0, 0.013], "at_250_°C_where_the_cycles_give_no_growth": {"left_on_each_nm2": {"Cl*": 7.2, "NH*": 3.8, "N*": 0.62}, "most_limiting_step": "Cl* + H* → HCl*, in the dose and purge of NH3. Its barrier on the bare face is 1.33 eV. Made ten times faster both ways, it raises the growth a few cycles later from 0.072 to 0.29, the most of 19 tried that pile up no residue. Over the last 20 of 200 more cycles the mean growth is 0.29 with that haste, and 0.072 without."}}, "r²SCAN+rVV10": {"outcomes": {"50 to 200 °C": "no growth of Cu, with solid Cu3N (which is unstable to its elements at 300 °C, and so stands for an impure film) favoured", "225 to 275 °C": "no growth of Cu", "300 to 575 °C": "self-limited growth", "600 to 650 °C": "unlimited growth"}, "°C": [100, 150, 200, 250, 300, 350, 400], "Cu in a cycle": [0, 0, 0, 0, 0.16, 1.0, 2.9], "Cu from the precursor alone": [0, 0, 0, 0, 0, 0, 0], "at_275_°C_where_the_cycles_give_no_growth": {"left_on_each_nm2": {"Cl*": 7.5, "NH*": 3.8, "N*": 0.66}, "most_limiting_step": "Cl* + H* → HCl*, in the dose and purge of NH3. Its barrier on the bare face is 1.60 eV. Made ten times faster both ways, it raises the growth a few cycles later from 0.023 to 0.15, the most of 18 tried that pile up no residue. Over the last 20 of 200 more cycles the mean growth is 0.15 with that haste, and 0.023 without."}}, "optB88-vdW": {"outcomes": {"50 to 225 °C": "no growth of Cu, with solid Cu3N (which is unstable to its elements at 300 °C, and so stands for an impure film) favoured", "250 to 500 °C": "self-limited growth", "525 to 650 °C": "unlimited growth"}, "°C": [100, 150, 200, 250, 300, 350, 400], "Cu in a cycle": [0, 0.02, 0.035, 0.18, 2.3, 4.2, 2.4], "Cu from the precursor alone": [0, 0, 0, 0, 0, 0, 0], "at_225_°C_where_the_cycles_give_no_growth": {"left_on_each_nm2": {"Cl*": 7.3, "NH*": 2.8, "N*": 2.5}, "most_limiting_step": "O2* → 2 O*, in the dose and purge of O2. Its barrier on the bare face is 0.08 eV. Made ten times faster both ways, it raises the growth a few cycles later from 0.088 to 0.47, the most of 18 tried that pile up no residue. Over the last 20 of 200 more cycles the mean growth is 0.47 with that haste, and 0.088 without."}}, "RPBE": {"outcomes": {"50 to 75 °C": "no growth of Cu, with solid Cu2O favoured", "100 to 250 °C": "no growth of Cu, with solid Cu3N (which is unstable to its elements at 300 °C, and so stands for an impure film) favoured", "275 °C": "self-limited growth, with solid Cu3N (which is unstable to its elements at 300 °C, and so stands for an impure film) favoured", "300 to 650 °C": "no growth of Cu"}, "°C": [100, 150, 200, 250, 300, 350, 400], "Cu in a cycle": [0, 0, 0, 0.11, 0.076, 0.011, 0], "Cu from the precursor alone": [0, 0, 0, -0.013, 0, 0, 0], "still_changing_in_the_last_cycle": "200 °C", "at_250_°C_where_the_cycles_give_no_growth": {"left_on_each_nm2": {"N*": 5.6, "Cl*": 2.0, "O*": 1.1, "NH*": 0.45}, "most_limiting_step": "NH* + N* → NHN*, in the dose and purge of NH3. Its barrier on the bare face is 1.25 eV. Made ten times faster both ways, it raises the growth a few cycles later from 0.11 to 0.47, the most of 19 tried that pile up no residue. Over the last 20 of 200 more cycles the mean growth is 0.47 with that haste, and 0.11 without."}}, "rev-vdW-DF2, if every adsorbate crowds every other": {"50 to 250 °C": "no growth of Cu", "275 to 475 °C": "self-limited growth", "500 to 650 °C": "unlimited growth"}, "rev-vdW-DF2, if a metal atom can join or leave the film with one halogen, as at a kink": {"50 to 175 °C": "no growth of Cu, with solid Cu3N (which is unstable to its elements at 300 °C, and so stands for an impure film) favoured", "200 to 250 °C": "no growth of Cu", "275 to 475 °C": "self-limited growth", "500 to 650 °C": "unlimited growth"}}, "one_simulated_cycle": {"about": "Cycle 4 of rev-vdW-DF2's simulation at 350 °C, on each nm². Only the largest amounts are given.", "doses": [{"dose": "[CuCl]3", "gases_given_off_less_taken_up": {"[CuCl]3(g)": -0.82, "[CuCl]4(g)": -0.37, "HCl(g)": 0.03, "N2(g)": 0.021, "CuCl(g)": -0.018, "NHNH(g)": 0.015, "NH3(g)": 0.013}, "left_after_its_purge": {"Cl*": 7.3, "N*": 0.25, "NH*": 0.1}}, {"dose": "O2", "gases_given_off_less_taken_up": {"O2(g)": -2.1, "CuCl(g)": 1.1, "Cl2(g)": 1.1, "H2O(g)": 0.052, "NO(g)": 0.022}, "left_after_its_purge": {"O*": 4.2, "Cl*": 4.1, "N*": 0.33}}, {"dose": "NH3", "gases_given_off_less_taken_up": {"NH3(g)": -4.2, "H2O(g)": 4.2, "NHNH(g)": 1.7, "HCl(g)": 0.78, "N2(g)": 0.38, "H2(g)": 0.011}, "left_after_its_purge": {"Cl*": 3.3, "N*": 0.23, "NH*": 0.2}}]}, "simulated_window_up_to_400_°C": {"rev-vdW-DF2": "275 to 400 °C", "r²SCAN+rVV10": "300 to 400 °C", "optB88-vdW": "250 to 400 °C", "RPBE": "none", "agreement": "The functionals disagree on whether there is one.", "rev-vdW-DF2, if every adsorbate crowds every other": "275 to 400 °C", "rev-vdW-DF2, if a metal atom can join or leave the film with one halogen, as at a kink": "275 to 400 °C", "solids_within_a_cycle": "At 350 °C rev-vdW-DF2 favours solid CuO after O2, by 0.27 eV an atom. The model keeps such atoms on top, for another dose to remove, so a real film may be less pure, or that solid.", "self-limited growth, without the window's other conditions": {"rev-vdW-DF2": "275 to 400 °C", "r²SCAN+rVV10": "300 to 400 °C", "optB88-vdW": "250 to 400 °C", "RPBE": "275 °C"}}}